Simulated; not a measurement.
{"formula": "SrAgAl2", "space_group": "R3m", "property": "orbital make-up of the electronic states", "method": {"name": "r²SCAN, with Löwdin's projections of the states", "program": "our DFT code", "known_error": "In our tests on 61 crystals, our DFT code and VASP agreed within 0.05 eV on a centre and 1 point on a share nine times in ten, but another choice of orbitals often changes a share by 10 to 60% of itself, and typically moves a centre by 0.1 eV, or by 0.3 for an early metal's d and 0.7 for a metal's p."}, "notes": ["Our DFT code projects the states on free atoms' orbitals, made orthogonal by Löwdin's method, and our own script averages over energy, so counts and shares are approximate.", "A shell's centre is the mean energy of the middle 80% of its filled states, over all its element's atoms, and its marks are the means around their 10% and 90% points. Its count includes its share of the bonds, so a formally empty shell has one too.", "Energies are from the Fermi level, and states are counted down to −12 eV, or −17 for Al 3p. A shell may have gaps between its marks, so its centre is a mean and needn't be a level. Weight in a distant band can pull a mark far out, and the centre too.", "Densities of states are of both spins, and are converged to about 5%, except beside narrow peaks and in dips. Those at the Fermi level are averaged over about 0.1 eV, so beside a steep edge they take in its tail.", "The rest of the states lies in shells that aren't named, such as most elements' outer s, or in no orbital, as between the atoms. Most metals' empty p shells aren't projected on, so their neighbours' counts and shares take in part of that weight.", "The empty d shell of Sr is projected on for the shares, and not for the counts.", "The d shell of Sr is wide enough to take in part of the neighbours' states, so its weight at the Fermi level can be too high."], "values": {"filled_shells": {"Ag 4d": {"electrons_per_atom": 9.7, "centre_eV": -5.83, "lower_mark_eV": -6.7, "upper_mark_eV": -4.9}, "Al 3p": {"electrons_per_atom": 2.7, "centre_eV": -2.56, "lower_mark_eV": -6.6, "upper_mark_eV": -0.4}}, "states_at_the_fermi_level_per_eV_per_atom": 0.38, "mean_states_per_eV_per_atom_in_ranges_from_the_fermi_level": {"−1.5 to 0 eV": 0.47, "−0.3 to 0 eV": 0.5, "0 to 0.3 eV": 0.32, "0 to 1.5 eV": 0.4}, "shares_at_the_fermi_level_percent": {"Al 3p": 51, "Sr 4d": 33, "Ag 4d": 3, "the rest": 13}, "states_at_the_fermi_level_per_eV_per_atom_of_its_element": {"Sr 4d": 0.51, "Ag 4d": 0.044, "Al 3p": 0.39}}, "structure": {"cell": {"a": 4.465, "c": 17.334}, "sites": [["Sr", "3a", 0, 0, 0], ["Ag", "3a", 0, 0, 0.1912], ["Al", "3a", 0, 0, 0.5246], ["Al", "3a", 0, 0, 0.7979]], "relaxed_in": "r²SCAN", "starting_structure": "a calculated one from the Alexandria database"}, "ground_state": {"method": "r²SCAN", "program": "our DFT code", "energy_above_hull_meV_per_atom": 61, "magnetic_order": "none"}, "notes_on_the_results": {"notes": ["Within 1.5 eV of the Fermi level the density of states, per eV and atom and averaged over about 0.1 eV, is highest (0.61) at −0.35 eV. It stays above half of that from −2.12 to +0.18 eV, which reaches beyond those 1.5 eV. Within 1.5 eV of the Fermi level it is lowest (0.28) at +0.30 eV."]}, "run_times": {"this_property": ["Our DFT code, r²SCAN single point with density of states, 2 runs (4 atoms, 10×10×10 k-mesh, 17×17×17 k-mesh for the density of states): 20 to 57 s each on 16 vCPUs (Intel Xeon).", "Of these, the runs added for the analysis of the shells (methods run: r²SCAN) used 15 vCPU-minutes.", "Of these, the runs added for the analysis of the Fermi level (methods run: r²SCAN) used 5.3 vCPU-minutes.", "A calculation may also rest on runs that weren't added for it."]}}